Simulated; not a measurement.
{"title": "Selective deposition: the packing of a layer of APTES [(3-aminopropyl)triethoxysilane] on bare W(110)", "series": [{"series": "Selective deposition: a layer of APTES [(3-aminopropyl)triethoxysilane] on each surface", "what_changes": "the surface"}, {"series": "Selective deposition: a layer of each inhibitor on bare W(110)", "what_changes": "the inhibitor"}], "layer": "a layer of SiC₇H₁₈NO₂ and C₂H₅O from APTES, held by Si–W, O–W and N–W bonds", "equation": "APTES → SiC₇H₁₈NO₂* + C₂H₅O*", "notation": "A star marks what is bound to the surface. The bonds to the face that are named or listed are only those of each molecule's largest fragment.", "method": {"slab": "The slab was cut from the bulk crystal, with 4 atomic layers. The lowest 2 are held at the bulk's places. Its pattern was then repeated in a wider cell. For this record DFT relaxed all but the 42 held atoms of the slab's 84 (W₈₄), in a periodic cell of 12.94 by 12.94 Å at 118° (1.48 nm²) that is 27.5 Å high.", "dft": "Plane-wave PAW DFT, with a cutoff of 540 eV (around which the plane waves fade out), a 2×2 mesh of k-points shifted from Γ by 0.5 and 0.5 of a step, Gaussian smearing of 0.2 eV and a dipole correction. Each gas is one molecule in a box, at the same cutoff. Structures were converged on r²SCAN+rVV10's own forces, nearly always to 0.04 eV/Å, and to 0.1 unless a doubt says otherwise, by our optimiser, in which a learned potential only chooses the next point. Each energy is then a single point with a search for lower electronic states, magnetic ones included. The values in optB88-vdW, rev-vdW-DF2 and RPBE are such single points on r²SCAN+rVV10's structures, and not those methods' own minima or saddles. RPBE has no dispersion term, so can put a state that dispersion binds, as it does a large adsorbed molecule, far too high.", "form": "Its form is the product of a first reaction on the clean face: scission of its Si–OEt bond. Our rule on r²SCAN+rVV10's rates picked it as the likeliest to last, of the forms that were calculated.", "search": "Molecules were added one at a time, from 309 starts in all, which the potential PET-MAD (PET-MAD-S 1.6, learned from r²SCAN without spin), with D3(BJ) added, relaxed and ranked. The molecules could change their sites, and evenly spaced starts were tried too. The best were also annealed from 450 K with a second learned potential. At each listed coverage DFT took a few steps from the best few of each search, and relaxed the lowest. A lower packing may exist.", "lower_forms": "In r²SCAN+rVV10, the search for a molecule's loss from this layer found the cell with 2 molecules 0.22 eV lower. DFT relaxed each such form, in which molecules or protons have moved. The energies below are the lowest forms', but the structures, their other properties and the run times are the first search's."}, "known_errors": ["This method's transition states missed our check against measurements: r²SCAN+rVV10 put 18 of 19, mostly of small molecules on silicon and metals, lower against the gas than experiments do, and was off by 0.38 eV on average (76% of their mean size, or 3.7 decades in a rate at 250 °C), and rev-vdW-DF2 by 0.30 eV (59%). A second check judged r²SCAN+rVV10's mean errors by pass marks that we fixed beforehand. Its measurements are mostly of small molecules, and its desorptions mostly of weakly bound ones, near 200 K. The 55 free-energy barriers to desorption from metals were 22% off, mostly too high, which passes, but is no better than guessing one value for all (rev-vdW-DF2 was 30% off, mostly too low, and misses). Without Au and Ag r²SCAN+rVV10's error is 32%, which would miss. The 31 on bare oxides and graphite were 18% off, which passes (rev-vdW-DF2 was 29% off, and misses). The 20 prefactors of desorption were 1.5 decades off, mostly too high, which only just passes, but is no better than guessing one value for all. The 16 free-energy barriers to a first reaction on metals were 26% off, mostly too low, which misses (rev-vdW-DF2 was 26% off, mostly too low, and misses). The 14 free-energy barriers to a layer's decomposition on metals were 51% off, mostly too high, which misses, and is no better than guessing one value for all (rev-vdW-DF2 was 50% off, and misses). The worst was four times too high, in a perfect layer that left its fragments no free site, and 3 more layers gave no value. The 10 chances that a precursor reacts at a collision were 4.2 decades off, too high in 8, which misses, and is no better than guessing one value for all (rev-vdW-DF2 was 4.0 decades off, too high in 8, and misses). About half of those references are our estimates from the dose that saturates a face, whereas the calculation is for its best site. The 12 chances that H₂ or CH₄ reacts at a collision with a metal were 1.6 decades off, too high in 12, which passes (rev-vdW-DF2 was 1.0 decades off, too high in 10, and passes). The 43 full layers' densities were 27% off, which misses. On metals the outcome was right for 42 of 43 molecules that react on heating, and 18 of 27 that leave whole, which misses. Another 5 of its slowest cases hadn't ended. No rate was checked for a precursor of Mo, Ru or Hf, on a native oxide, or for any precursor on a layer.", "Of 30 random early layers that were searched again, twice as hard and from another seed, 28 (nine on conductors) were compared in r²SCAN+rVV10, as the other two had since been given another form. The full layer's count changed in 10 (36%), by one molecule in seven and by two in three, so its density is rough. At the same coverage the mean energy of adding moved by 0.05 eV on average (4% of its mean size), either way. The first molecule's moved by over 0.1 eV in five, and by 0.69 eV (32%) at most.", "Every molecule takes one form, that of the first on the clean face, and counts only if it lies about as close to the face as that. Later reactions, such as further bonds to the face or cross-links, are left out, as are the barriers to adding each molecule. The cell holds a whole number of molecules, so the density comes in steps of 0.67 per nm². A real layer has disorder and gaps that so small a cell can't show.", "Energies are electronic ones, extrapolated to no smearing, with no zero-point, thermal or entropy terms and no spin–orbit coupling. They hold for this slab and coverage, and the slab's size wasn't varied for this case.", "These are calculated steps on ideal slabs, and no forecast of whether or where a film grows, even where the methods agree. A rule that we built on such steps called 22 of 50 published cases of selective deposition rightly (44%), where always saying “no selectivity” gets 25."], "coverages": {"about": "An energy of adding is the equation's, for each molecule that was added since the row before, and is negative where that is favourable. Heights are those of each molecule's top atom above the clean face's four highest heavy atoms. The hidden share and the widest opening (a circle's diameter) are of the molecules' van der Waals spheres, seen from straight above. The spacing is the mean distance to the nearest molecule's foot. Charges are Bader's, for each molecule's largest fragment. All but the energies are r²SCAN+rVV10's.", "in_order": [{"molecules": 0, "per_nm2": 0.0, "dipole_e_Å": 0.07, "work_function_eV": 4.96}, {"molecules": 1, "per_nm2": 0.7, "energy_of_adding_eV": {"r²SCAN+rVV10": -4.26, "rev-vdW-DF2": -3.84, "optB88-vdW": -3.89, "RPBE": -1.05}, "bonds_to_the_face": {"N–W": {"for_each_molecule": 1.0, "mean_Å": 2.29}, "Si–W": {"for_each_molecule": 1.0, "mean_Å": 2.46}, "O–W": {"for_each_molecule": 2.0, "mean_Å": 2.24}}, "heights_Å": [4.6], "spacing_Å": 12.9, "hidden_share": 0.54, "widest_opening_Å": 4.8, "charge_e": -0.44, "dipole_e_Å": 1.61, "work_function_eV": 3.07}, {"molecules": 2, "per_nm2": 1.3, "is": "the full layer", "bonds_to_the_face": {"N–W": {"for_each_molecule": 1.0, "mean_Å": 2.3}, "Si–W": {"for_each_molecule": 1.5, "mean_Å": 2.6}, "O–W": {"for_each_molecule": 1.5, "mean_Å": 2.32}, "C–W": {"for_each_molecule": 0.5, "mean_Å": 2.62}}, "heights_Å": [5.1, 6.6], "spacing_Å": 5.1, "hidden_share": 0.91, "widest_opening_Å": 1.2, "charge_e": -0.6, "dipole_e_Å": 2.13, "work_function_eV": 2.45}, {"molecules": 3, "per_nm2": 2.0, "is": "one more than the full layer", "energy_of_adding": "In r²SCAN+rVV10 it's +1.32 eV between the first search's packings, and +1.54 between the lowest forms found. What lowered one of the two cells may lower the other too, so it probably lies between those.", "bonds_to_the_face": {"Si–W": {"for_each_molecule": 1.3, "mean_Å": 2.59}, "O–W": {"for_each_molecule": 1.3, "mean_Å": 2.25}, "N–W": {"for_each_molecule": 0.3, "mean_Å": 2.26}, "C–W": {"for_each_molecule": 0.7, "mean_Å": 2.57}}, "heights_Å": [7.0, 7.7, 8.7], "spacing_Å": 3.9, "hidden_share": 1.0, "widest_opening_Å": 0.4, "charge_e": -0.56, "dipole_e_Å": 2.07, "work_function_eV": 2.53}]}, "full_layer": {"criterion": "By our own criterion the layer is full once further molecules would each gain over 2.2 eV less than the first, on average. That includes 0.2 eV, as its first molecule lies deeper than in the separate calculation on the clean face. The rest is, roughly and within bounds of our own, how much more weakly a molecule could bind and still be taken up and stay at 200 °C.", "molecules": 2, "per_nm2": 1.3, "count_by_each_method_among_the_listed_coverages": {"r²SCAN+rVV10": 2, "rev-vdW-DF2": 2, "optB88-vdW": 2, "RPBE": 2}}, "values": [{"quantity": "the energy of adding the first molecule", "eV": {"r²SCAN+rVV10": -4.26, "rev-vdW-DF2": -3.84, "optB88-vdW": -3.89, "RPBE": -1.05}, "agreement": "The slab's 3 methods with dispersion agree on the sign, and span 0.42 eV, or 10% of r²SCAN+rVV10's value. RPBE, without dispersion, has the same sign as r²SCAN+rVV10."}, {"quantity": "the mean energy of adding a molecule, up to the full layer", "eV": {"r²SCAN+rVV10": -3.69, "rev-vdW-DF2": -3.26, "optB88-vdW": -3.33, "RPBE": 0.04}, "agreement": "The slab's 3 methods with dispersion agree on the sign, and span 0.43 eV, or 12% of r²SCAN+rVV10's value. RPBE, without dispersion, has the opposite sign to r²SCAN+rVV10."}], "notes": ["On a 3×3 mesh of k-points, r²SCAN+rVV10 moves the first molecule's energy by -0.07 eV (2%).", "On a 3×3 mesh of k-points, r²SCAN+rVV10 moves the full layer's mean energy by -0.05 eV (1%)."], "structure": {"about": "The full layer as r²SCAN+rVV10 relaxed it, in Å, without the hydrogens on carbon. The vacuum lies along +z.", "cell_in_the_plane": [[12.94, 0.0], [-5.99, 11.47]], "molecules": ["N 6.68 14.47 15.02; C 6.09 13.51 15.98; C 7.16 12.55 16.47; C 6.68 11.11 16.60; Si 6.27 10.39 14.87; O 4.57 10.14 14.93; C 3.61 9.89 15.97; C 2.89 11.14 16.38; O 6.90 8.78 15.00; C 6.29 7.71 15.74; C 6.65 7.74 17.20; H 6.19 15.36 15.06; H 7.65 14.65 15.27; O 8.32 4.58 14.04; C 8.23 4.69 15.48; C 9.16 3.70 16.13", "N 2.91 -1.44 14.98; C 3.88 -0.53 15.63; C 3.49 0.95 15.59; C 4.65 1.89 15.28; Si 4.28 3.74 14.85; O 4.98 4.52 16.18; C 4.83 4.08 17.52; C 6.18 3.78 18.16; O 2.55 3.88 15.18; C 2.12 5.06 15.90; C 1.55 4.69 17.26; H 3.24 -2.40 15.11; H 2.00 -1.36 15.40; O -1.79 7.68 14.44; C -1.42 6.85 15.53; C -0.56 7.62 16.50"], "atoms_of_the_face_that_they_are_bonded_to": "W 2.32 3.84 12.72; W -0.57 8.21 12.73; W 5.07 2.20 12.71; W 4.84 4.92 12.67; W 7.53 3.22 12.63; W 7.39 6.03 12.64; W 4.40 10.37 12.74; W 10.07 4.41 12.64; W -3.02 7.13 12.71; W 7.15 8.70 12.73; W -0.04 0.00 12.69; W -0.23 2.70 12.75; W -3.29 9.90 12.69"}, "run_times": ["search for a layer's packing with the learned potential PET-MAD and D3(BJ), 3 runs (121 to 195 atoms): 319 to 796 s each on 32 vCPUs (Intel Xeon).", "r²SCAN+rVV10 relaxation, with the learned potential PET-MAD choosing the steps, 3 runs (84 to 121 atoms): 123 to 148 s each on 16 vCPUs (AMD EPYC).", "r²SCAN+rVV10 single point, with a search for lower electronic states, 6 runs (84 to 195 atoms): 853 to 3,360 s each on 16 vCPUs (AMD EPYC, Intel Xeon).", "anneals by molecular dynamics, and relaxations with a learned potential, and not DFT, 3 runs (121 to 195 atoms): 99 to 153 s each on one shared H100.", "r²SCAN+rVV10 start of a relaxation, with the learned potential PET-MAD choosing the steps, 15 runs (121 to 195 atoms): 157 to 1,235 s each on 16 vCPUs (AMD EPYC, Intel Xeon).", "r²SCAN+rVV10 relaxation of a molecule in the DFT code, with the learned potential PET-MAD choosing the steps (37 atoms): 55 s on 16 vCPUs (AMD EPYC).", "r²SCAN+rVV10 single point of a molecule in the DFT code, with a search for lower electronic states (37 atoms): 52 s on 16 vCPUs (AMD EPYC).", "search for a layer's weakest molecule with the learned potential PET-MAD and D3(BJ) (158 atoms): 45 s on 16 vCPUs (AMD EPYC).", "rev-vdW-DF2 single point, with a search for lower electronic states, 5 runs (84 to 195 atoms): 451 to 1,367 s each on 16 vCPUs (AMD EPYC, Intel Xeon).", "optB88-vdW single point, with a search for lower electronic states, 5 runs (84 to 195 atoms): 447 to 1,055 s each on 16 vCPUs (AMD EPYC, Intel Xeon).", "RPBE single point, with a search for lower electronic states, 5 runs (84 to 195 atoms): 494 to 1,782 s each on 16 vCPUs (AMD EPYC, Intel Xeon).", "rev-vdW-DF2 single point of a molecule in the DFT code, with a search for lower electronic states (37 atoms): 38 s on 16 vCPUs (AMD EPYC).", "optB88-vdW single point of a molecule in the DFT code, with a search for lower electronic states (37 atoms): 37 s on 16 vCPUs (AMD EPYC).", "RPBE single point of a molecule in the DFT code, with a search for lower electronic states (37 atoms): 14 s on 16 vCPUs (AMD EPYC).", "r²SCAN+rVV10 single point, with a search for lower electronic states, 3 runs (84 to 158 atoms): 751 to 1,853 s each on 32 vCPUs (AMD EPYC, Intel Xeon)."]}